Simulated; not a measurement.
{"step": "Ir(hfac)(CO)2* → Ir(CF3C(O)CC(CF3)O)(CO)2* + H*", "covered_by": "hfac*, 2 in the cell, or 1.1 a nm²", "abbreviations": {"hfac": "hexafluoroacetylacetonate, C5HO2F6"}, "face": "Ir(211)", "about": "Part of a network of reactions for the thermal atomic layer deposition of Ir on itself. The slab was cut from the crystal at rev-vdW-DF2's lattice (a = 3.859 Å), and is 8.5 Å thick, with its lowest 50% of atoms held. It has (111) terraces three atoms wide, between (100) steps. In rev-vdW-DF2's tests of this slab with Cl, CO and an adatom, a finer k-mesh than the energies' moved an energy of adsorption by up to 0.008 eV (0.4%), a wider cell (where the site was the same) by 0.009 eV (0.5%), and more held layers by 0.02 eV (1.2%), where the percentages are of those energies' mean size.", "method": "Plane-wave PAW DFT in our DFT code. rev-vdW-DF2 made the structures and vibrations, from starts that learned potentials proposed, and r²SCAN+rVV10, optB88-vdW and RPBE are single points on those structures. optB88-vdW is close kin to rev-vdW-DF2, so their agreement shows little. RPBE has no dispersion, so it binds large fragments too weakly, to the slab and to each other. A star marks what is adsorbed. Energies are electronic, with no zero-point energy unless they say so. PET-MAD ran with D3 dispersion. The slab is Ir120, with its lowest 60 atoms held, in a cell of 1.82 nm² by 27.5 Å, with a dipole correction. Its k-mesh is 2×2 shifted for structures and 2×2 shifted for energies, which are extrapolated from a Gaussian smearing of 0.2 eV. Each energy had a search for lower electronic states. rev-vdW-DF2's also tested for a magnet, and the other methods have spin only where it found one. In a bond or a structure the slab's atoms are marked (s) and the layer's (l), and z is from the slab's highest atom under the layer alone. Atoms count as bonded within 1.22 times the sum of their covalent radii plus 0.1 Å, and hollows of different stacking aren't told apart. Wavenumbers are with the slab held still, so by the reduced mass the stretch of a bond to one of its atoms is too low, by up to about half where that atom is much the lighter. The layer is held still too, so the stretch of a heavy atom's bond to one of its light atoms can be several times too low. The layer's copies are spectators, and whatever the equation names is added to them. Every structure has that same count, which stay whole on the slab but are arranged anew, and its energy is taken against the layer alone, as its own search arranged it, which needn't be the lowest way. What is added can squeeze the spectators into the rest of a small cell, which can cost more than on a wide face at this coverage. Only a metal atom that is added, bare or in a complex, may bond to spectators, and not if one of its ligands is their like. Any other bond to one counts as another species, and so as another step. Whether such a layer would form, or last at a process's temperature, isn't tested here. Each reactant and product is at its lowest found, in a cell of its own with the whole layer. But Ir(hfac)(CO)2* was sought by landing the free molecule, so a lower form may lie behind a barrier. A path may pass through such a form, and the values still count from the given one.", "the_layer_alone_in_rev-vdW-DF2": {"copies_by_their_bonds": {"C to 1 Ir (×2); O to 1 Ir (×2)": 2}}, "search": "The learned potential PET-MAD began 18 scans and 40 guesses with the bonds half made, tried tops in 64 further arrangements of the spectators, and refined the lowest. DFT tried 2 of its lowest paths, and a lower one may exist. Moves between sites, of the spectators too, are taken to be faster than the step.", "known_errors": ["Against 15 barriers of small molecules on Ru, Rh, Ir and NiAl, derived from measurements (three are those of functionals that match molecular beams, one of them RPBE), the mean absolute error was 0.41 eV (46% of the mean size) in rev-vdW-DF2, 0.50 (55%) in r²SCAN+rVV10, 0.35 (39%) in optB88-vdW and 0.16 (18%) in RPBE. On average rev-vdW-DF2 put the 7 from the gas 0.56 eV (77%) too low, the 5 splittings on the surface 0.29 eV (31%) too low and the 3 recombinations 0.28 eV (22%) too high. In rev-vdW-DF2, 29 differences between them of over 0.2 eV (0.87 on average) were 58% off, and 86% had the right sign. So rev-vdW-DF2 missed our pass mark (0.2 eV and 25%, with differences under 50% off and 85% right in sign). RPBE met it. Trends between faces are barely tested. No measured case had a halogen, a precursor or a large ligand, or was on Mo or a silicide.", "In all 26 whole reactions that were checked against tabulated enthalpies (of metal halides, carbonyls and RuO₄), all four methods put the way from the gaseous precursor to the film too far uphill, by a mean 1.6 to 1.9 eV a molecule (47% to 57% of the mean size). Their spread doesn't show this error, and how it's shared among the steps is unknown.", "That check is of clean faces. Among spectators only two values were checked, water's binding among O on Ru and CO's barrier to burning among O on Rh (with 0.44 of a layer, against the measured 0.5), and the mean absolute error was 0.18 eV (20% of the mean size) in rev-vdW-DF2, 0.33 (37%) in r²SCAN+rVV10, 0.18 (21%) in optB88-vdW and 0.27 (30%) in RPBE. These are too few for a pass.", "A lower arrangement may exist. A fragment that is no step's reactant has seldom had such a start.", "Of 161 random states and tops on covered faces, a search twice as long from another seed found one lower by over 0.1 eV for 29 (18%), by 1.12 eV at most, and only a higher one for 25. It found one for 1 of the 2 that had none.", "In 14 random cases with no spin in the narrower cells, VASP's r²SCAN+rVV10 gave the saddles' heights over their two ends within 0.008 eV of this program's on average (1.0% of their mean size), and 0.04 eV at worst."], "outcome": "The top is a saddle that was converged on DFT's forces, with a negative curvature along its mode. DFT relaxations from its two sides gave the structures before and after it. Those could stop at 0.05 eV/Å, so either may be a shelf and no true minimum.", "top_above_the_reactants_eV": {"covered": {"rev-vdW-DF2": 1.43, "r²SCAN+rVV10": 1.52, "optB88-vdW": 1.56, "RPBE": 1.46, "range": "0.13 eV, 9% of their mean size (0.13 eV without RPBE)"}, "clean": {"rev-vdW-DF2": 1.58, "r²SCAN+rVV10": 1.57, "optB88-vdW": 1.64, "RPBE": 1.69}}, "top_above_the_free_molecule_eV": {"covered": {"rev-vdW-DF2": -2.5, "r²SCAN+rVV10": -3.22, "optB88-vdW": -2.43, "RPBE": 0.55, "range": "3.77 eV, 173% of their mean size (0.79 eV without RPBE)", "signs": "differ, but only by RPBE's"}, "clean": {"rev-vdW-DF2": -2.62, "r²SCAN+rVV10": -3.44, "optB88-vdW": -2.48, "RPBE": 0.05}}, "rise_of_the_top_from_the_clean_face_eV": {"rev-vdW-DF2": 0.13, "r²SCAN+rVV10": 0.23, "optB88-vdW": 0.06, "RPBE": 0.51, "range": "0.45 eV, 194% of their mean size (0.17 eV without RPBE)", "signs": "agree"}, "entrance": "PET-MAD pressed the molecule through the layer onto the slab and lifted it off in several ways, and DFT relaxed only the highest point of the lowest one or two, with the height of its centre held and springs that keep its bonds from stretching far, which can raise it. A point whose layer then moved by over 0.8 Å is passed over, so the easiest way in may be lower. It lay 4.8 Å from the slab, and at -0.27 eV against the free molecule in rev-vdW-DF2. So no clear barrier over the gas was seen, but the potential may hide one further in. The layer moved by up to 0.5 Å in that relaxation, so a point further in may lie higher.", "rates": {"about": "By transition-state theory, at kT/h over the highest in free energy of the top and the two sides, with no tunnelling, diffusion or count of equivalent paths. Where two fragments meet, a constant is per site, and is to be multiplied by both coverages. The adsorbate's atoms vibrate harmonically on a rigid slab, with imaginary modes and those under 50 cm⁻¹ raised to that, which understates the entropy of what is loosely bound. They leave out the layer's own vibrations and the entropy of its arrangements. The products apart have no energy here, so no rise to them is counted.", "°C": [200, 300, 400], "forward": {"rev-vdW-DF2_zero_point_change_to_the_top_eV": -0.15, "rev-vdW-DF2_prefactor_over_the_top_at_300_°C_per_s": "3.5e+12", "log10_rate_constant_per_s": {"rev-vdW-DF2": [-1.2, 1.2, 3.0], "r²SCAN+rVV10": [-2.1, 0.5, 2.3], "optB88-vdW": [-2.6, 0.1, 2.0], "RPBE": [-1.5, 1.0, 2.8], "range": [1.4, 1.1, 1.0], "range_without_RPBE": [1.4, 1.1, 1.0]}}, "from_the_gas": {"about": "Of an ideal gas that is trapped at every collision, and then either leaves or takes this step, on 15 sites a nm². It assumes a free way to where the path begins, which may be a ready hole in the layer, so the real chance may be orders of magnitude lower.", "collisions_per_site_and_s_at_10_Pa": [3800.0, 3400.0, 3200.0], "log10_chance_per_collision_if_the_way_in_is_free": {"rev-vdW-DF2": [0.0, 0.0, 0.0], "r²SCAN+rVV10": [0.0, 0.0, 0.0], "optB88-vdW": [0.0, 0.0, 0.0], "RPBE": [-9.9, -9.1, -8.4], "range": [9.9, 9.1, 8.4], "range_without_RPBE": [0.0, 0.0, 0.0]}}}, "in_rev-vdW-DF2": {"apart": {"Ir(hfac)(CO)2*": "Ir to 4 Ir; C to 1 Ir (×4); O to 1 Ir"}, "along_the_path": {"before": {"eV_against_the_top_on_the_structures_mesh": -0.81, "parting_C8–H9_Å": 1.1, "bonded": "Ir to 5 Ir; C to 1 Ir (×3); O to 1 Ir"}, "top": {"eV_against_the_top_on_the_structures_mesh": 0.0, "parting_C8–H9_Å": 1.53, "bonded": "Ir to 5 Ir; C to 1 Ir (×3); O to 1 Ir; H to 1 Ir"}, "after": {"eV_against_the_top_on_the_structures_mesh": -0.76, "parting_C8–H9_Å": 2.74, "bonded": "Ir to 5 Ir; C to 1 Ir (×2); O to 1 Ir; C to 2 Ir; H to 1 Ir"}}, "at_the_top": {"bonds_to_the_slab_Å": {"Ir1–Ir(s)": [2.72, 2.72, 2.76, 2.78, 2.8], "C2–Ir(s)": [2.03], "C4–Ir(s)": [2.02], "O6–Ir(s)": [2.07], "C8–Ir(s)": [2.11], "H9–Ir(s)": [1.68]}, "own_bonds_Å": {"Ir1–C2": 2.05, "C2–O3": 1.18, "Ir1–C4": 2.06, "C4–O5": 1.18, "O6–C7": 1.27, "C7–C8": 1.43, "C8–C10": 1.45, "Ir1–O11": 2.19, "C10–O11": 1.26, "C10–C12": 1.54, "C12–F13": 1.33, "C12–F14": 1.38, "C12–F15": 1.35, "C7–C16": 1.55, "C16–F17": 1.33, "C16–F18": 1.35, "C16–F19": 1.36}, "bader_charge_e": -0.68, "bader_charges_e": {"Ir1": 0.39, "C2": 0.82, "O3": -1.04, "C4": 0.83, "O5": -1.04, "O6": -1.01, "C7": 0.78, "C8": -0.16, "C10": 0.84, "O11": -1.01, "C12": 1.77, "F13": -0.62, "F14": -0.62, "F15": -0.61, "C16": 1.79, "F17": -0.62, "F18": -0.62, "F19": -0.61}, "work_function_eV": {"the_layer_alone": 5.82, "with_it": 6.0}, "wavenumbers_cm-1": "918i 31 40 42 55 61 65 74 79 93 108 113 121 144 164 189 196 214 226 231 252 275 324 330 368 373 388 390 407 428 435 456 482 493 499 539 561 581 638 665 681 713 788 837 1010 1044 1067 1118 1153 1160 1231 1300 1385 1417 1808 1823 1828", "to_the_nearest_spectators_Å": ["F13–F(l) 2.88", "O5–O(l) 2.89"], "structure_Å": "Ir1 0.00 0.00 0.86; C2 -0.90 -1.61 1.75; O3 -0.85 -2.11 2.82; C4 -1.47 1.16 1.72; O5 -1.54 1.72 2.76; O6 2.42 -2.74 1.24; C7 2.57 -1.76 2.05; C8 3.19 -0.52 1.70; H9 4.72 -0.54 1.70; C10 2.61 0.65 2.35; O11 1.36 0.85 2.35; C12 3.45 1.57 3.26; F13 2.70 2.53 3.81; F14 4.47 2.17 2.56; F15 4.03 0.85 4.24; C16 2.36 -2.15 3.53; F17 1.60 -3.24 3.66; F18 1.82 -1.15 4.26; F19 3.58 -2.42 4.06; Ir(s) -0.26 1.31 -1.51; Ir(s) 0.31 -1.40 -1.49; Ir(s) 2.13 0.42 -0.77; Ir(s) -2.51 0.86 0.01; Ir(s) -1.93 -1.84 0.01; Ir(s) 2.78 -2.36 -0.76; Ir(s) 4.49 -0.50 0.04; F(l) 1.27 5.01 4.11; O(l) -3.48 3.73 2.00"}}, "doubts": ["Some of these results are doubtful; see the notes after them."], "notes_on_the_results": {"doubts": ["In rev-vdW-DF2 1 of 4 starts of Ir(hfac)(CO)2* on the clean face didn't stay as they were. The lowest of those became Ir(hfac)(CO)* + CO*, 0.40 eV below the given state, which may be short-lived."]}, "run_times": ["a search for a fragment's layers with the learned potential PET-MAD (218 atoms): 7,757 s on 16 vCPUs (AMD EPYC).", "anneals by molecular dynamics, and relaxations with a learned potential, and not DFT (148 atoms): 127 s on one shared H100.", "relaxations with a learned potential, and not DFT (148 atoms): 1 s on one shared H100.", "rev-vdW-DF2 relaxation of a slab in our DFT code, 4 runs (148 atoms): 643 to 983 s each on 16 vCPUs (AMD EPYC).", "rev-vdW-DF2 single point on a slab in our DFT code, with a search for lower electronic states, 4 runs (148 to 167 atoms): 101 to 830 s each on 16 vCPUs (AMD EPYC, Intel Xeon).", "a search for a fragment's poses with the learned potential PET-MAD (139 atoms): 3,022 s on 16 vCPUs (AMD EPYC).", "a search for a step's saddles with the learned potential PET-MAD, 2 runs (139 to 167 atoms): 2,935 to 3,425 s each on 16 vCPUs (AMD EPYC).", "a search for a fragment's poses among spectators with the learned potential PET-MAD (167 atoms): 2,892 s on 16 vCPUs (AMD EPYC).", "rev-vdW-DF2 search for a saddle and its ends in our DFT code, with the learned potential PET-MAD choosing the steps (167 atoms): 3,695 s on 16 vCPUs (AMD EPYC).", "r²SCAN+rVV10 single point on a slab in our DFT code, with a search for lower electronic states, 2 runs (148 to 167 atoms): 377 to 1,094 s each on 16 vCPUs (AMD EPYC, Intel Xeon).", "optB88-vdW single point on a slab in our DFT code, with a search for lower electronic states, 2 runs (148 to 167 atoms): 193 to 223 s each on 16 vCPUs (Intel Xeon).", "RPBE single point on a slab in our DFT code, with a search for lower electronic states, 2 runs (148 to 167 atoms): 68 to 180 s each on 16 vCPUs (AMD EPYC, Intel Xeon).", "rev-vdW-DF2 force constants of an adsorbate by finite differences in our DFT code, 4 runs (167 atoms): 1,440 to 4,575 s each on 16 vCPUs (AMD EPYC, Intel Xeon)."]}